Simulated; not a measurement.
{"film": "amorphous Hf₂Si₂O₅N₂", "guest": "Na", "charge": "+1", "method": "Plane-wave PAW DFT in our DFT code, at Γ, in fixed periodic cells with one added atom of the guest. Many starts were proposed by a learned potential, and r²SCAN found every structure here, with a cutoff of 330 eV, coarse grids and a held total spin. Energies are single points at those structures, with a free spin and the program's search for lower electronic states, in r²SCAN, r²SCAN+rVV10 and PBEsol at 570 eV, and in HSE06 and DD-PBE0 at 510 eV. (The cutoffs are smooth, and the program's warnings quote their upper ends, 10% higher.) Another method may prefer another site, spin or path than r²SCAN's. DD-PBE0 is PBE0 with 1/ε∞ of exact exchange, here 0.27. A full shell with a wide gap was tested for a magnetic state only in r²SCAN. There is no spin–orbit coupling, and no thermal or zero-point term. A cell's highest filled and lowest empty Kohn–Sham levels are given where they lie at the guest, shifted for its images, which can put them outside the gap.", "cells": "The film is modelled by 6 periodic cells, with no surface, which were chosen from 12 for a low energy, a wide gap and few dangling bonds. First the learned potential PET-MAD-S 1.6 quenched them from the melt at a median rate of about 70 K/ps, with springs to keep hot anions from pairing. r²SCAN, in an earlier build of our DFT code, then aged each by keeping whichever of over 100 local disturbances lowered it, and r²SCAN+rVV10 relaxed it to zero stress. This record uses 2 of them.", "check_against_measurements": "This film and charge haven't been checked. In the method's main check, which it missed, singly charged ions' barriers in SiO₂ and As₂Se₃ were about a quarter too low. Six looser comparisons were from 56% too low to 31% too high, and four disputed or doubtful measurements were missed by factors of 2 to 9.", "known_errors": "Cells' barriers scatter by a median 21% of their mean. A missed chain leaves a barrier too high, and a missed site too low. Searched twice as hard from another seed, 11 barriers under 2.8 eV moved by a mean of 7% (37% at worst). Higher ones are usually too high: 11 moved by a mean of 12% (39% at worst), mostly downwards. The RPA, at r²SCAN's structures, differed from 113 full shells' barriers by a mean of 4%, and VASP's r²SCAN from 14 barriers by 1%. In cells four times as large, 9 barriers at charge +1 moved by a mean of 1.4%, and 3 other saddles weren't found again. Real films have rarer and deeper traps, and other defects, than a few small cells do.", "film_alone": {"atoms_in_a_cell": {"Hf": 20, "N": 20, "O": 50, "Si": 20}, "density_g_per_cm3": 6.31, "r²SCAN_permittivity_at_Γ_as_a_median_of_three_cells": {"static": 11.9, "optical": 3.76}, "gap_at_Γ_eV": {"r²SCAN": 3.48, "r²SCAN+rVV10": 3.44, "PBEsol": 3.03, "HSE06": 4.38, "DD-PBE0": 5.3}}, "definitions": "A cell's barrier is the highest top on the lowest chain of hops found that takes the guest from its lowest site to a site at least 10 Å away, and counts from the lowest site. The search, in r²SCAN, pulled the guest from the low sites in many directions, ran elastic bands between some of them, converged the saddles that mattered, and relaxed to both sides of each. The other methods were run only at the first site and r²SCAN's one or two highest tops, so they can miss their own highest. It's that atom's own barrier, with no field and no other defect. The charge is the whole cell's, and the barrier has no correction for its images. The film's strain energy is that of its atoms as they stand, with the guest taken away, over the untouched film. Its lasting change compares the last site with the first, each emptied and relaxed. Two of the film's atoms count as bonded up to 0.33 Å over their covalent radii's sum, unless both are Si, Ge, B or P and they share two or more N, O or C neighbours. A bond is listed as broken or made only if their distance also changes by over 0.5 Å, and a metal's contacts with metals, Si or Ge aren't listed.", "this_charge's_mean_energy_over_the_stablest_at_mid-gap_eV": {"r²SCAN": 0.0, "HSE06": 0.0}, "mean_barrier_eV": {"r²SCAN": 2.63, "r²SCAN+rVV10": 2.63, "PBEsol": 2.58, "HSE06": 2.65, "DD-PBE0": 2.65}, "methods_spread_percent_of_r²SCAN's": 3, "methods_agree_on_the_cells'_order": true, "rates": {"about": "log₁₀ of the rate a second of such a move, from each method's mean barrier, with an assumed prefactor of 10¹³ a second, no field, and the film and the charge unchanged. An error of 0.2 eV is 1.5 powers of ten at 400 °C.", "100 °C": {"r²SCAN": -22.5, "r²SCAN+rVV10": -22.5, "PBEsol": -21.8, "HSE06": -22.8, "DD-PBE0": -22.8, "r²SCAN's_slowest_and_fastest_cells": [-24.1, -21.1]}, "400 °C": {"r²SCAN": -6.7, "r²SCAN+rVV10": -6.7, "PBEsol": -6.3, "HSE06": -6.8, "DD-PBE0": -6.8, "r²SCAN's_slowest_and_fastest_cells": [-7.6, -5.9]}}, "by_cell": {"cell 1": {"search": "2 paths that a learned potential proposed, 228 pulls and 19 bands met 51 sites and 17 converged saddles, in 6,870 force calls, of which the last 3,617 gained little or nothing.", "barrier_eV": {"r²SCAN": 2.75, "r²SCAN+rVV10": 2.75, "PBEsol": 2.77, "HSE06": 2.73, "DD-PBE0": 2.73, "RPA on r²SCAN's orbitals, at Γ only, with a screening cutoff of 400 eV": 2.72}, "r²SCAN": {"lowest_site": {"film's_bonds_changed": "none", "neighbours_Å": "O 2.28, O 2.35, O 2.36, O 2.45, N 2.45, O 2.59", "guest's_Bader_charge_e": 0.88, "cell's_moment_μB": 0, "film's_strain_energy_eV": 0.42, "atoms_within_3.6_Å_of_the_guest_xyz": "O 0.60 0.02 2.20; O -0.33 -1.74 -1.54; O -2.23 0.46 -0.64; O -0.13 1.57 -1.88; N 2.15 -0.24 -1.15; O -1.37 -1.87 1.16; Si -1.71 1.38 -1.91; Si 1.89 1.01 2.25; Hf -0.84 -1.17 3.00; O 1.76 2.42 1.45; Hf 0.08 -3.31 -0.42; Hf 1.85 1.26 -2.49; Si 3.39 0.39 -0.22; N 3.12 0.19 1.44; O -1.97 0.53 2.81"}, "highest_top": {"distance_from_the_lowest_site_Å": 5.4, "film's_bonds_changed_since_then": {"broken": {"Hf–O": 4, "Hf–N": 3, "Si–O": 1}, "made": {"Hf–O": 3, "Hf–N": 2}}, "neighbours_Å": "O 2.06, O 2.13, O 2.26, N 2.50, O 2.63", "guest's_Bader_charge_e": 0.86, "cell's_moment_μB": 0, "film's_strain_energy_eV": 2.33, "atoms_within_3.6_Å_of_the_guest_xyz": "O 1.22 1.21 1.15; O -0.94 -1.15 -1.52; O -2.00 0.00 1.05; N 2.32 -0.57 -0.73; O -1.28 1.16 -1.99; Hf -2.76 0.12 -0.78; Hf 2.51 -0.37 1.37; N 1.65 -2.53 0.81; Hf -0.28 -0.24 -3.18; Si 2.15 -2.27 -0.83; Si 2.76 0.77 -1.67; N -0.35 0.92 3.26; Hf 0.22 2.62 2.17; N 1.63 0.74 -2.92; Hf -1.85 -0.49 2.97"}, "hops": [{"top_eV": 1.69, "neighbours_at_the_top_Å": "O 2.29, O 2.37, O 2.42, O 2.43, N 2.49, O 2.86", "next_site_eV": 1.53, "neighbours_there_Å": "O 2.26, O 2.35, O 2.45, O 2.48, N 2.63, O 2.81", "guest_moves_Å": 0.2, "film's_largest_move_Å": 1.9}, {"top_eV": 2.71, "neighbours_at_the_top_Å": "O 2.08, O 2.20, O 2.32, O 2.47, N 2.68, Hf 2.74, N 2.89", "next_site_eV": 2.2, "neighbours_there_Å": "O 2.25, O 2.31, O 2.31, N 2.38, O 2.46, Hf 2.84, O 2.89", "guest_moves_Å": 4.1, "film's_largest_move_Å": 0.6, "lesser_sites_passed": 2}, {"top_eV": 2.75, "neighbours_at_the_top_Å": "O 2.06, O 2.13, O 2.26, N 2.50, O 2.63", "next_site_eV": 1.7, "neighbours_there_Å": "O 2.27, O 2.31, O 2.35, O 2.44, O 2.51, N 2.58, N 2.85", "guest_moves_Å": 4.1, "film's_largest_move_Å": 0.2}, {"top_eV": 2.06, "neighbours_at_the_top_Å": "O 2.29, O 2.33, O 2.34, O 2.47, N 2.53, O 2.56, N 2.68", "next_site_eV": 0.43, "neighbours_there_Å": "O 2.21, N 2.35, O 2.40, O 2.40, N 2.46, O 2.48", "guest_moves_Å": 1.9, "film's_largest_move_Å": 1.9, "lesser_sites_passed": 2}, {"top_eV": 0.69, "neighbours_at_the_top_Å": "O 2.24, O 2.29, O 2.34, O 2.43, N 2.80", "next_site_eV": 0.63, "guest_moves_Å": 2.1, "film's_largest_move_Å": 0.2}], "film's_bonds_changed_at_the_end": "none", "lasting_change_in_the_film_eV": 0.0}}, "cell 2": {"search": "167 pulls and 6 bands met 42 sites and 9 converged saddles, in 4,973 force calls, of which the last 3,697 gained little or nothing.", "barrier_eV": {"r²SCAN+rVV10": 2.51, "PBEsol": 2.39, "HSE06": 2.58, "DD-PBE0": 2.58}, "r²SCAN": {"lowest_site": {"film's_bonds_changed": "none", "guest's_Bader_charge_e": 0.9, "cell's_moment_μB": 0, "film's_strain_energy_eV": 0.36, "atoms_within_3.6_Å_of_the_guest_xyz": "O 1.14 -0.53 -2.08; O 2.43 0.28 0.29; O -0.82 2.37 -0.18; N 1.06 1.72 1.95; N 1.37 -1.67 2.06; N -1.71 -1.22 2.18; Si 2.63 -1.17 1.05; Si 2.38 1.77 0.94; O 0.31 1.96 -2.49; O -2.00 1.65 1.86; Si -0.18 -1.43 2.91; N 2.53 -2.18 -0.35; Si 0.76 0.61 -3.22; Si 2.49 -1.45 -1.88; Hf -2.85 1.99 -0.08; Hf -0.54 3.04 1.83"}, "highest_top": {"distance_from_the_lowest_site_Å": 10.3, "film's_bonds_changed_since_then": {"broken": {"Hf–O": 1}, "made": {"Hf–O": 1}}, "guest's_Bader_charge_e": 0.84, "cell's_moment_μB": 0, "film's_strain_energy_eV": 1.25, "atoms_within_3.6_Å_of_the_guest_xyz": "O 0.44 0.16 -1.99; O -1.40 -0.80 1.27; O 1.04 -1.03 1.86; N -2.17 0.00 -1.29; O 2.25 -1.11 -0.43; Si 1.15 1.66 -1.72; Si -2.59 -0.73 0.24; O 0.17 2.62 -0.83; Hf 2.48 0.23 1.22; Si -1.11 -0.11 -2.60; O 2.38 1.45 -0.67; Hf -0.43 0.23 2.84; N 1.21 1.72 1.98; O -1.68 1.71 2.00; O 0.52 -2.75 -1.60; Hf 1.55 -2.80 0.52; Hf -0.74 3.21 0.99"}, "hops": [{"top_eV": 1.51, "neighbours_at_the_top_Å": "O 2.06, O 2.08, O 2.12, O 2.54, N 2.78", "next_site_eV": 0.23, "neighbours_there_Å": "O 2.24, O 2.31, N 2.37, O 2.45, O 2.82, O 2.89, O 2.92", "guest_moves_Å": 6.2, "film's_largest_move_Å": 0.1, "lesser_sites_passed": 2}, {"top_eV": 1.33, "neighbours_at_the_top_Å": "O 2.10, O 2.13, O 2.26, O 2.26", "next_site_eV": 0.53, "neighbours_there_Å": "O 2.16, O 2.23, O 2.24, O 2.34, N 2.43, O 2.54, O 2.54", "guest_moves_Å": 3.5, "film's_largest_move_Å": 0.1}, {"top_eV": 2.01, "neighbours_at_the_top_Å": "O 1.99, O 2.12, N 2.32, O 2.66, O 2.84, N 2.84, Hf 2.86", "next_site_eV": 0.94, "neighbours_there_Å": "O 2.10, O 2.18, N 2.28, N 2.53, O 2.65, N 2.85", "guest_moves_Å": 3.2, "film's_largest_move_Å": 0.3}, {"next_site_eV": 0.43, "neighbours_there_Å": "O 2.23, O 2.26, O 2.46, O 2.49, Hf 3.52", "guest_moves_Å": 6.8, "film's_largest_move_Å": 0.2, "lesser_sites_passed": 1}], "film's_bonds_changed_at_the_end": "none", "lasting_change_in_the_film_eV": 0.0}}}, "doubts": ["Some of these results are doubtful; see the notes after them."], "notes_on_the_results": {"doubts": ["In cell 1 the guest leaves the film damaged, so a lower way probably exists, which may be a collective one."]}, "run_times": ["further relaxations at one charge, in r²SCAN at the searches' cutoff, in our DFT code, 2 runs (111 atoms): 78 to 81 s each on one H100.", "a stretch of the search for hops, in r²SCAN at the searches' cutoff, in our DFT code, 3 runs (111 atoms): 359 to 616 s each on one H100.", "searches for saddles and their ends with a learned potential, and not DFT, 2 runs (111 atoms): 343 to 347 s each on one shared H100.", "saddles from proposed paths, in r²SCAN at the searches' cutoff, in our DFT code (111 atoms): 60 s on one H100.", "single points in r²SCAN, with the search for lower states, in our DFT code, 7 runs (110 to 111 atoms): 98 to 625 s each on 8 vCPUs (AMD EPYC 9755).", "single points in r²SCAN, then r²SCAN+rVV10, then PBEsol, with the search for lower states, in our DFT code, 5 runs (111 atoms): 179 to 219 s each on 8 vCPUs (AMD EPYC 9755).", "single points in HSE06, then DD-PBE0, with the search for lower states, in our DFT code, 5 runs (111 atoms): 17 to 28 s each on one H100.", "relaxations of the film with the guest taken out, in r²SCAN at the searches' cutoff, in our DFT code, 2 runs (110 atoms): 229 to 237 s each on 4 vCPUs (AMD EPYC 9755).", "single point with r²SCAN, then the RPA, in our DFT code, 3 runs (111 atoms): 39 to 47 s each on one H100."]}